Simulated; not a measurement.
{"formula": "Sr3Si2As4", "space_group": "C2/c", "property": "surface energy and band edges", "of": {"face": "(0 0 1)", "termination": "Si, with As at 0.39 Å beneath it as cut"}, "method": {"name": "r²SCAN+rVV10 on a slab, with HSE06 for the band edges that are marked so", "program": "dft", "known_error": "In our tests on ten faces, ionisation energies were on average 0.4 eV off in HSE06 and 0.8 in r²SCAN, and up to 1.1 and 1.7 too low (MgO), and seven faces' affinities 0.3 and 0.4 eV off on average, and up to 0.9 and 1.2; the surface energy is untested."}, "notes": ["The cut breaks 7.8 Sr–As (3.12 to 3.31 Å) and 2.6 Si–As (2.41 Å) bonds per nm², for the two new faces together.", "The slab is bare and stoichiometric. A learned potential (PET-OMat) chose its cut and starting positions, from which r²SCAN+rVV10 relaxed it, with its middle held. A reconstruction may have been missed.", "The remaining notes are on the crystal's structure and ground state.", "The gap in r²SCAN+rVV10 is typically 20 to 30% too narrow, by our tests."], "structure": {"cell": {"a": 9.197, "b": 16.824, "c": 7.373, "beta": 122.49}, "sites": [["Sr", "4e", 0, 0.0582, 0.25], ["Sr", "4e", 0, 0.5655, 0.25], ["Sr", "4e", 0, 0.8136, 0.25], ["Si", "8f", 0.1514, 0.3209, 0.3441], ["As", "8f", 0.245, 0.4334, 0.2523], ["As", "8f", 0.2467, 0.1968, 0.2816]], "relaxed_in": "r²SCAN+rVV10", "starting_structure": "a measured one from the Crystallography Open Database", "slab": {"atoms": 54, "thickness_A": 18.7, "surface_cell": {"a": 9.2, "b": 9.59, "gamma": 118.7}}}, "values": {"surface_energy_J_per_m2": 0.58, "ionisation_energy_eV": 4.24, "electron_affinity_eV": 3.07, "ionisation_energy_hse06_eV": 4.39, "electron_affinity_hse06_eV": 2.89, "gap_at_face_eV": 1.17, "tensile_surface_stress_averaged_over_directions_N_per_m": 0.6, "outer_atoms_move_out_from_slab_middle_A": {"Si": -0.53}}, "ground_state": {"method": "r²SCAN+rVV10", "program": "dft", "energy_above_hull_meV_per_atom": 0, "magnetic_order": "none"}, "run_times": {"this_property": ["The learned potential PET-OMat, first guess at the structure, which DFT may not use (18 atoms): 10 s on 4 vCPUs (Intel Xeon).", "The learned potential PET-OMat, screening and relaxations of candidate slabs, 3 runs (at most 128 atoms): from 45 s (1 face) to 5.5 min (14 faces) on 16 vCPUs, summing to 8.2 min.", "r²SCAN+rVV10 relaxation in a fixed cell, 6 runs (cell with vacuum): from 26 s (36 atoms, 6 k-points, 7 steps) to 61 s (36 atoms, 4 k-points, 10 steps) on 16 vCPUs (AMD EPYC), summing to 3.9 min.", "r²SCAN+rVV10 single point, 8 runs (cell with vacuum): from 14 s (36 atoms, 4 k-points) to 38 s (54 atoms, 9 k-points) on 16 vCPUs (AMD EPYC), summing to 3.0 min.", "r²SCAN+rVV10 single point, 4 runs: from 14 s (18 atoms, 3×3×3 k-mesh) to 34 s (36 atoms, 4 k-points, cell with vacuum) on 4 vCPUs (AMD EPYC), summing to 89 s.", "r²SCAN+rVV10 single point with band energies, 3 runs (54 atoms, 9 k-points, cell with vacuum): from 68 s (bands at 14 k-points) to 76 s (bands at 20 k-points) on 16 vCPUs (AMD EPYC), summing to 3.6 min.", "r²SCAN+rVV10 single point with band energies, 2 runs (18 atoms, bands at 1 k-point): 15 s (20 k-points) and 20 s (36 k-points) on 4 vCPUs (AMD EPYC).", "HSE06 single point with band energies (18 atoms, 36 k-points, bands at 6 k-points): 47 s on 32 vCPUs (AMD EPYC).", "HSE06 single point, 3 runs (36 atoms, 4 k-points, cell with vacuum): 12 to 19 min each on 16 vCPUs (AMD EPYC), summing to 45 min.", "Together these used 18 vCPU-hours.", "These runs were for 3 cuts of its faces together."]}}